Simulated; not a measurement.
{"material": "amorphous Ti₀.₇Ga₀.₃O₁.₈₅ on monolayer MoTe₂", "family": "amorphous insulators on monolayer channels", "design": {"channel": "MoTe2", "host": "Ti", "guest": "Ga", "share": 0.3, "nitrogen": 0}, "what": "one cell of amorphous Ti₀.₇Ga₀.₃O₁.₈₅", "formula": "Ga12Ti28O74", "method": "Quenched from the melt with the learned potential PET-MAD, which also gave the vibrations, and relaxed with its cell in r²SCAN (our DFT code). The gap with vibrations is from one snapshot, so its difference from the gap at rest is noisy. A gap is at Γ. It passes over one filled level for every 20 anions, and up to as many empty ones that are spread over fewer than ten atoms. The number of empty levels that are passed over is 2 in r²SCAN, 2 in HSE06, and in dielectric-dependent PBE0 2 at rest and 3 in the snapshot. So those four gaps may not all end on the same level. With 2 empty levels passed over in each, and the same filled ones, the gaps would be 3.35, 4.56, 5.16 and 4.85 eV. Our DFT code is version 0.2.0, and VASP is version 6.6.1, in our patched build r10. PET-MAD gives forces in two ways, as the gradient of its energy and by a quicker direct prediction, which needn't agree with it. This cell was quenched with the gradient, and the glasses in the method's own check against measurements with the direct forces. The optical permittivity is from r²SCAN in VASP.", "check_against_measurements": {"summary": "This method failed its check, against 20 barriers for holes by photoemission on MoS₂ and WS₂ of one or more layers. A change of insulator was 1.31 eV off (root mean square), where 0.5 was allowed and predicting no change gives 1.28. The values were 1.0 eV off, and the worst, one each of TiO₂ and ZnO, 2.5 eV. Three changes of channel on silica were 0.95 eV off, against 0.57. Six conduction edges by internal photoemission were from 0.4 eV too low to 1.4 eV too high. These figures are from before hydrogen was tethered to the anions in the melt. The channel's gap, which the barrier for electrons subtracts, is unchecked, as are the density, the permittivity and the bonds.", "properties": {}}, "caveats": ["By our own rule, a cell is partly crystallised if its cations' strongest Bragg peak is over half a perfect crystal's. Glassy ones have 0.15 to 0.4 of it, and some lie between.", "The hybrid's gaps of these glasses can miss those of real films by about 2 eV either way. Silica's is 9.9 eV against a measured 8.9 (Afanas'ev and Stesmans, 2000)."], "quench_ps": 14.1, "partly_crystallised": false, "density_g_cm3": 3.903, "optical_permittivity_zz": 4.302, "gap_ev": {"r2scan": 3.353, "hse06": 4.56, "dielectric_dependent_pbe0": 5.16, "dielectric_dependent_pbe0_with_vibrations": 5.018}, "cations": {"Ga": {"anions_around": 4.417, "median_bond_angstrom": 1.867}, "Ti": {"anions_around": 5.571, "median_bond_angstrom": 1.936}}, "largest_force_left_ev_angstrom": 0.019, "structure_from_learned_potential": {"lattice_angstrom": [[11.308, 0.0, 0.0], [0.0, 11.308, 0.0], [0.0, 0.0, 11.308]], "sites_fractional": [["Ga", 0.7461, 0.5087, 0.3625], ["O", 0.4454, 0.0402, 0.4974], ["O", 0.653, 0.4211, 0.2517], ["O", 0.5772, 0.3736, 0.913], ["O", 0.7665, 0.7723, 0.5783], ["O", 0.1971, 0.2827, 0.1703], ["Ga", 0.3665, 0.7877, 0.176], ["Ga", 0.9621, 0.2408, 0.905], ["O", 0.988, 0.1412, 0.7702], ["Ti", 0.8084, 0.7551, 0.7252], ["O", 0.3824, 0.2745, 0.5609], ["O", 0.9309, 0.059, 0.518], ["Ti", 0.6402, 0.4125, 0.0694], ["Ti", 0.2282, 0.8403, 0.6296], ["O", 0.7815, 0.2544, 0.8937], ["O", 0.5771, 0.2921, 0.4404], ["O", 0.1418, 0.2362, 0.9235], ["Ti", 0.2667, 0.8657, 0.9008], ["O", 0.0088, 0.0019, 0.952], ["O", 0.9816, 0.8444, 0.1349], ["Ti", 0.6542, 0.7764, 0.2584], ["Ga", 0.458, 0.0352, 0.1817], ["O", 0.3445, 0.8105, 0.7612], ["O", 0.0424, 0.6011, 0.2044], ["Ga", 0.9089, 0.9268, 0.8598], ["Ti", 0.1878, 0.5821, 0.2773], ["O", 0.5194, 0.5407, 0.4125], ["O", 0.1744, 0.9665, 0.4856], ["O", 0.1588, 0.7054, 0.6168], ["O", 0.5197, 0.6665, 0.6222], ["O", 0.2119, 0.7349, 0.1882], ["O", 0.739, 0.1757, 0.6862], ["O", 0.7743, 0.1722, 0.334], ["O", 0.9739, 0.8044, 0.7676], ["Ti", 0.1485, 0.0807, 0.8071], ["Ti", 0.1874, 0.3905, 0.8466], ["O", 0.5553, 0.7886, 0.4158], ["O", 0.7118, 0.7597, 0.1018], ["O", 0.3257, 0.6362, 0.3602], ["Ti", 0.4404, 0.685, 0.4771], ["Ti", 0.2235, 0.1539, 0.0632], ["O", 0.1453, 0.5582, 0.7846], ["Ti", 0.0014, 0.3796, 0.4498], ["O", 0.7957, 0.809, 0.908], ["O", 0.1446, 0.759, 0.9406], ["O", 0.2568, 0.1386, 0.7143], ["Ti", 0.2277, 0.3001, 0.3196], ["Ga", 0.3901, 0.228, 0.7181], ["O", 0.7366, 0.6552, 0.3027], ["O", 0.452, 0.5951, 0.8535], ["Ga", 0.6382, 0.866, 0.5343], ["Ti", 0.4416, 0.18, 0.4307], ["Ti", 0.1808, 0.5268, 0.621], ["Ti", 0.6489, 0.5454, 0.6514], ["O", 0.7442, 0.8979, 0.319], ["Ti", 0.6468, 0.2545, 0.2973], ["O", 0.0215, 0.5045, 0.5674], ["O", 0.9948, 0.3868, 0.8318], ["Ti", 0.0387, 0.6724, 0.8364], ["Ti", 0.4207, 0.4666, 0.9288], ["Ga", 0.5025, 0.74, 0.7775], ["O", 0.6821, 0.6592, 0.7725], ["Ti", 0.452, 0.4186, 0.5138], ["O", 0.3819, 0.3724, 0.3503], ["O", 0.5394, 0.1757, 0.7573], ["O", 0.758, 0.4258, 0.7324], ["O", 0.1548, 0.9285, 0.7499], ["O", 0.9626, 0.6422, 0.9797], ["O", 0.5572, 0.8237, 0.9078], ["O", 0.7456, 0.5179, 0.0272], ["O", 0.2894, 0.5051, 0.1879], ["O", 0.7993, 0.0026, 0.0909], ["O", 0.8856, 0.4226, 0.3589], ["O", 0.1883, 0.3797, 0.6773], ["O", 0.2471, 0.0291, 0.9303], ["O", 0.6991, 0.0149, 0.5163], ["Ti", 0.4369, 0.5282, 0.2569], ["O", 0.2571, 0.4752, 0.9612], ["O", 0.9049, 0.6064, 0.7427], ["Ti", 0.6559, 0.0325, 0.7389], ["Ti", 0.8063, 0.0255, 0.3953], ["O", 0.0856, 0.2352, 0.4054], ["O", 0.4904, 0.6853, 0.2111], ["O", 0.5287, 0.1405, 0.2852], ["O", 0.1469, 0.4489, 0.3814], ["O", 0.9194, 0.188, 0.0553], ["O", 0.9249, 0.3126, 0.5889], ["O", 0.3468, 0.8193, 0.5138], ["O", 0.5651, 0.924, 0.1374], ["O", 0.5474, 0.4163, 0.6533], ["O", 0.7329, 0.5286, 0.5237], ["O", 0.3381, 0.5281, 0.5613], ["Ga", 0.8003, 0.6673, 0.0023], ["Ti", 0.7615, 0.1456, 0.0268], ["O", 0.4894, 0.474, 0.0929], ["O", 0.963, 0.0239, 0.2978], ["O", 0.3648, 0.9261, 0.2669], ["O", 0.3547, 0.8356, 0.0224], ["Ti", 0.6556, 0.8907, 0.003], ["O", 0.1319, 0.0537, 0.1416], ["Ti", 0.663, 0.2974, 0.7854], ["Ga", 0.8924, 0.1575, 0.6385], ["Ti", 0.9196, 0.4457, 0.7003], ["Ga", 0.3233, 0.9618, 0.4195], ["O", 0.377, 0.135, 0.0892], ["O", 0.6714, 0.0413, 0.9102], ["O", 0.6664, 0.2452, 0.1149], ["O", 0.574, 0.9021, 0.6852], ["Ga", 0.0644, 0.0705, 0.4206], ["O", 0.8033, 0.9533, 0.7367], ["O", 0.2961, 0.1512, 0.3564], ["Ti", 0.07, 0.7214, 0.1009], ["Ti", 0.9735, 0.0081, 0.1269], ["O", 0.3534, 0.3436, 0.8269]]}, "structure_after_r2scan": {"lattice_angstrom": [[11.329, 0.215, -0.202], [0.215, 11.214, 0.043], [-0.202, 0.043, 11.263]], "sites_fractional": [["Ga", 0.7306, 0.5042, 0.3774], ["O", 0.4694, 0.0241, 0.4842], ["O", 0.6298, 0.4278, 0.2565], ["O", 0.5728, 0.3794, 0.9133], ["O", 0.7413, 0.7889, 0.5814], ["O", 0.1964, 0.279, 0.1779], ["Ga", 0.3671, 0.7845, 0.176], ["Ga", 0.9569, 0.2449, 0.9018], ["O", 0.9827, 0.1433, 0.7678], ["Ti", 0.7974, 0.7665, 0.7235], ["O", 0.4, 0.2625, 0.5686], ["O", 0.9335, 0.0602, 0.5177], ["Ti", 0.6372, 0.4172, 0.0654], ["Ti", 0.2286, 0.8393, 0.622], ["O", 0.7812, 0.254, 0.8952], ["O", 0.5913, 0.2813, 0.4441], ["O", 0.1375, 0.2369, 0.9227], ["Ti", 0.2638, 0.8581, 0.8978], ["O", 0.0112, 0.9984, 0.952], ["O", 0.989, 0.8393, 0.1324], ["Ti", 0.6623, 0.7779, 0.2603], ["Ga", 0.4584, 0.0334, 0.1807], ["O", 0.3435, 0.8091, 0.7585], ["O", 0.0538, 0.5916, 0.1997], ["Ga", 0.9071, 0.9274, 0.8619], ["Ti", 0.1975, 0.5766, 0.2811], ["O", 0.5339, 0.5355, 0.4292], ["O", 0.1817, 0.9684, 0.4869], ["O", 0.1629, 0.7048, 0.5981], ["O", 0.515, 0.669, 0.6241], ["O", 0.2173, 0.7282, 0.1874], ["O", 0.7288, 0.1835, 0.6845], ["O", 0.7824, 0.1711, 0.3169], ["O", 0.968, 0.8073, 0.7639], ["Ti", 0.144, 0.0773, 0.8032], ["Ti", 0.1779, 0.3918, 0.8415], ["O", 0.5593, 0.7998, 0.4107], ["O", 0.7159, 0.7553, 0.1031], ["O", 0.3371, 0.6302, 0.3644], ["Ti", 0.4534, 0.6951, 0.4695], ["Ti", 0.2195, 0.1539, 0.0636], ["O", 0.1382, 0.5586, 0.7703], ["Ti", 0.9944, 0.3782, 0.4479], ["O", 0.7945, 0.8121, 0.91], ["O", 0.1435, 0.7525, 0.936], ["O", 0.2546, 0.1336, 0.7155], ["Ti", 0.2299, 0.2966, 0.328], ["Ga", 0.3826, 0.2242, 0.7258], ["O", 0.7361, 0.6493, 0.3124], ["O", 0.4436, 0.5956, 0.8554], ["Ga", 0.6158, 0.9041, 0.5285], ["Ti", 0.4603, 0.1771, 0.4341], ["Ti", 0.173, 0.5226, 0.6082], ["Ti", 0.649, 0.5499, 0.6533], ["O", 0.7593, 0.8906, 0.3153], ["Ti", 0.6486, 0.2537, 0.2943], ["O", 0.0103, 0.5062, 0.5577], ["O", 0.9892, 0.39, 0.8233], ["Ti", 0.0323, 0.6705, 0.8316], ["Ti", 0.409, 0.4676, 0.9305], ["Ga", 0.5003, 0.7336, 0.7838], ["O", 0.6761, 0.6632, 0.7765], ["Ti", 0.4496, 0.4154, 0.5198], ["O", 0.3879, 0.3624, 0.3636], ["O", 0.5366, 0.1828, 0.7706], ["O", 0.7568, 0.4332, 0.7469], ["O", 0.1497, 0.9261, 0.7415], ["O", 0.9628, 0.637, 0.9755], ["O", 0.5563, 0.8314, 0.9041], ["O", 0.746, 0.517, 0.0291], ["O", 0.2986, 0.4927, 0.1974], ["O", 0.8082, 0.0045, 0.0976], ["O", 0.8712, 0.4141, 0.3559], ["O", 0.1818, 0.3748, 0.672], ["O", 0.2408, 0.0208, 0.9303], ["O", 0.7063, 0.0301, 0.4962], ["Ti", 0.4514, 0.5221, 0.2598], ["O", 0.2462, 0.4787, 0.9586], ["O", 0.8973, 0.6138, 0.7343], ["Ti", 0.6504, 0.0455, 0.7542], ["Ti", 0.816, 0.0228, 0.3857], ["O", 0.0888, 0.2353, 0.4074], ["O", 0.4933, 0.6781, 0.2175], ["O", 0.5302, 0.1443, 0.2789], ["O", 0.1506, 0.4484, 0.3909], ["O", 0.9265, 0.1872, 0.0557], ["O", 0.9166, 0.3127, 0.5835], ["O", 0.3527, 0.8222, 0.5116], ["O", 0.5692, 0.9202, 0.1426], ["O", 0.5554, 0.4152, 0.6605], ["O", 0.7528, 0.5258, 0.5408], ["O", 0.3344, 0.5137, 0.5678], ["Ga", 0.802, 0.664, 0.0003], ["Ti", 0.7679, 0.1497, 0.0324], ["O", 0.4834, 0.4766, 0.089], ["O", 0.9734, 0.0198, 0.2976], ["O", 0.3657, 0.9259, 0.2625], ["O", 0.3577, 0.824, 0.0194], ["Ti", 0.6564, 0.8904, 0.0052], ["O", 0.1395, 0.0497, 0.1436], ["Ti", 0.6555, 0.3077, 0.783], ["Ga", 0.8804, 0.1567, 0.6352], ["Ti", 0.9073, 0.4522, 0.6887], ["Ga", 0.3266, 0.9689, 0.4152], ["O", 0.3755, 0.1342, 0.0824], ["O", 0.6711, 0.0444, 0.9232], ["O", 0.6695, 0.2542, 0.1147], ["O", 0.5693, 0.9302, 0.6849], ["Ga", 0.0654, 0.0725, 0.4245], ["O", 0.7993, 0.9618, 0.7391], ["O", 0.3057, 0.1455, 0.3669], ["Ti", 0.0756, 0.7134, 0.0959], ["Ti", 0.9816, 0.0058, 0.1262], ["O", 0.3459, 0.3422, 0.8311]]}, "run_times": ["r²SCAN and HSE06 on the channel in our DFT code, 2 runs (3 to 12 atoms): 17 to 235 s each on 16 vCPUs (AMD EPYC, Intel Xeon).", "melt and quench of the film with PET-MAD, 16 runs (163 atoms): 2,691 to 2,985 s each on 4 vCPUs (AMD EPYC).", "relaxation of the sheet on the film with PET-MAD and D3, 16 runs (199 atoms): 531 to 1,310 s each on 4 vCPUs (AMD EPYC, Intel Xeon).", "r²SCAN+rVV10 relaxation of the stack in our DFT code, 16 runs (199 atoms): 141 to 781 s each on 16 vCPUs (AMD EPYC, Intel Xeon).", "melt, quench and vibrations of the glass with PET-MAD, on its energy's gradient, 6 runs (114 atoms): 4,845 to 5,196 s each on 4 vCPUs (AMD EPYC).", "r²SCAN relaxation of the glass in our DFT code, 6 runs (114 atoms): 196 to 610 s each on 16 vCPUs (AMD EPYC).", "levels of the glass in our DFT code, once with HSE06 and twice with dielectric-dependent PBE0, 6 runs (114 atoms): 370 to 831 s each on 16 vCPUs (AMD EPYC, Intel Xeon)."]}